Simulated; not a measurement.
{"formula": "Y8PtIn3", "space_group": "P6_3mc", "property": "electric field gradients and quadrupole couplings", "method": {"name": "r²SCAN", "program": "dft", "known_error": "These runs use the DFT code's usual PAW data, as the ground state did."}, "notes": ["The gradients are for atoms at rest. Vzz is the tensor's principal value of largest size. A coupling is the size of eQVzz/h, for the isotope's tabulated quadrupole moment Q (Stone, IAEA, INDC(NDS)-0833, 2021). A site's number counts its element's sites in the structure's order.", "Spin–orbit coupling is left out, which can move the gradients at and beside Pt and In. In our tests it moved some heavy elements' by next to nothing, and Bi's in Bi₂Se₃ by over half.", "We haven't compared a gradient at Pt with measurement, so the known error doesn't cover it.", "The gradients are those of the magnetic state, whose order, uneven filling of the orbitals or slight distortion can give a site a gradient or an asymmetry that the structure's symmetry forbids. Where it makes a site's atoms differ, the largest is given. An NQR line leaves out the hyperfine field of that order, which would split it."], "caution": "Some of these results are doubtful; see the notes after them.", "values": {"sites": {"Y1": {"Vzz_1e21_V_per_m2": -4.18, "asymmetry": 0.01}, "Y2": {"Vzz_1e21_V_per_m2": -2.39, "asymmetry": 0.03}, "Y3": {"Vzz_1e21_V_per_m2": -7.26, "asymmetry": 0.5}, "Y4": {"Vzz_1e21_V_per_m2": -6.12, "asymmetry": 0.52}, "Pt": {"Vzz_1e21_V_per_m2": 13.4, "asymmetry": 0.0, "Vzz_axis": "along c (towards a neighbouring Y)"}, "In": {"Vzz_1e21_V_per_m2": -5.48, "asymmetry": 0.88, "isotope": "115In", "quadrupole_coupling_size_MHz": 102, "highest_NQR_line_MHz": 15.9}}}, "structure": {"cell": {"a": 10.49, "c": 7.052}, "sites": [["Y", "2a", 0, 0, 0], ["Y", "2b", "1/3", "2/3", 0.1052], ["Y", "6c", 0.1741, 0.8259, 0.7722], ["Y", "6c", 0.4677, 0.5323, 0.4816], ["Pt", "2b", "1/3", "2/3", 0.7107], ["In", "6c", 0.1641, 0.8359, 0.2367]], "relaxed_in": "r²SCAN", "starting_structure": "a guess, made by putting other elements into another crystal's structure, and relaxing or resizing it with learned potentials"}, "ground_state": {"method": "r²SCAN", "program": "dft", "energy_above_hull_meV_per_atom": 0, "magnetic_order": "antiferromagnetic", "kind_of_order_is_decided_in_this_method": false}, "notes_on_the_results": {"notes": ["By Löwdin's projections in the DFT code, Pt's d orbitals hold 8.87 electrons, and dxy + dx²−y² − (dxz + dyz)/2 − dz² is −0.03, with z along the axis of Vzz. These counts move charge from anions to cations, so they compare only between sites with like neighbours, and to about 0.03 electron. A positive imbalance makes Vzz more positive, but uneven p orbitals, which aren't counted, often outweigh it.", "The gradient at Pt is what is left of large parts that cancel.", "At Y1, Y2, Y3, Y4 and In, a coarser mesh of k-points may change the gradient by up to a quarter, or by 0.04 × 10²¹ V/m² where it is small.", "Where the asymmetry is near 1, Vzz's sign and axis say little.", "The remaining notes are on the crystal's structure and ground state.", "The magnetic order is undecided, since the lowest states are too close to rank with confidence. DFT often gives a metal weak moments that the real one lacks, so this one's may not be real."]}, "run_times": {"this_property": ["r²SCAN single point with electric field gradients (48 atoms, 80 k-points, spin-polarised): 17 min on 16 vCPUs (Intel Xeon).", "r²SCAN single point with electric field gradients on a coarser k-mesh as a check (48 atoms, 40 k-points, spin-polarised): 5.6 min on 16 vCPUs (Intel Xeon).", "r²SCAN single point (48 atoms, 126 k-points, spin-polarised): 50 min on 16 vCPUs (AMD EPYC).", "Together these used 19 vCPU-hours."]}}